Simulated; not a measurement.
{"formula": "Mo2BC", "space_group": "Cmcm", "property": "the elastic constants, and the bulk, shear and Young's moduli, in HSE06", "method": {"name": "small strains in HSE06, starting from the crystal as relaxed in HSE06", "program": "dft", "run_in": "HSE06", "as_run": ["The DFT code strained the relaxed crystal in HSE06. Its stresses are corrected for a coarse k-mesh by runs of r²SCAN. r²SCAN has next to no gap there, so a second coarse mesh checks that correction."], "in_general": "The crystal is relaxed in HSE06, with D3 dispersion if its ground state is in HSE06+D3 or has layers, chains or molecules, and strained slightly along each independent direction, in its magnetic order. Each cell's atoms are relaxed on a coarse k-mesh, and r²SCAN's change of stress on a fine one corrects for that, except in magnetic, correlated or nearly gapless insulators. The moduli are Hill's means at 0 K. The DFT code relaxes the crystal and each strained cell's atoms, and gives the stresses. Our own scripts combine them and fit the constants.", "caveats": ["Those differ slightly, which adds to the error of any difference between the runs, and can by itself fail a check."]}, "values": {"bulk_modulus_in_HSE06_in_GPa": 356, "shear_modulus_in_HSE06_in_GPa": 214, "Young's_modulus_in_HSE06_in_GPa": 535}, "structure": {"cell": {"a": 3.078, "b": 17.312, "c": 3.043}, "sites": [["Mo", "4c", 0, 0.0719, 0.25], ["Mo", "4c", 0, 0.315, 0.25], ["B", "4c", 0, 0.4715, 0.25], ["C", "4c", 0, 0.1912, 0.25]], "relaxed_in": "HSE06", "starting_structure": "a calculated one from the Materials Project"}, "notes_on_the_results": {"notes": ["The DFT code strained the relaxed crystal in HSE06. Its stresses are corrected for a coarse k-mesh by runs of r²SCAN. r²SCAN has next to no gap there, so a second coarse mesh checks that correction.", "Elastic constants in GPa (atoms relaxed under strains of about 2%, x along a and y in the plane of a and b): C₁₁ = 605, C₁₂ = 224, C₁₃ = 230, C₂₂ = 622, C₂₃ = 215, C₃₃ = 636, C₄₄ = 194, C₅₅ = 288, C₆₆ = 204.", "A polycrystal, by Hill's mean: bulk modulus 356 GPa, shear modulus 214 GPa, Young's modulus 535 GPa, Poisson's ratio 0.25.", "With 243 k-points on the coarse mesh in place of 160, the bulk and shear moduli are 356 and 213 GPa, and single strains' stiffnesses move by up to 1%.", "Held at HSE06's lattice and not its own, and with its atoms relaxed, r²SCAN gives a bulk modulus of 362 GPa and a shear modulus of 208 GPa."], "on_the_method": {"caveats": ["With 243 k-points on the coarse mesh in place of 160, the bulk and shear moduli are 356 and 213 GPa, and single strains' stiffnesses move by up to 1%."]}}, "run_times": {"this_calculation": ["r²SCAN relaxation in a fixed cell for the elastic constants, 7 runs (8 atoms, 22×22×22 k-mesh): from 82 s (5 steps) to 3.2 min (6 steps) on 16 vCPUs (AMD EPYC), summing to 17 min.", "HSE06 relaxation in a fixed cell for the elastic constants, 6 runs (8 atoms, 160 k-points): from 80 s (5 steps) to 3.6 min (6 steps) on 16 vCPUs, summing to 12 min.", "r²SCAN single point for the elastic constants, 12 runs (8 atoms): from 6 s (160 k-points) to 9 s (243 k-points) on 4 vCPUs (AMD EPYC), summing to 92 s.", "r²SCAN single point for the elastic constants, 6 runs (8 atoms, 22×22×22 k-mesh): 33 s to 1.8 min each on 16 vCPUs, summing to 5.7 min.", "HSE06 single point for the elastic constants, 6 runs (8 atoms, 243 k-points): 34 s to 1.8 min each on 16 vCPUs, summing to 6.8 min.", "Together these used 11 vCPU-hours."]}}